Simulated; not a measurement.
{"formula": "MnS2", "space_group": "Pnnm", "property": "orbital make-up of the electronic states", "method": {"name": "r²SCAN, with Löwdin's projections of the states", "program": "our DFT code", "known_error": "In our tests on 61 crystals, our DFT code and VASP agreed within 0.05 eV on a centre and 1 point on a share nine times in ten, but another choice of orbitals often changes a share by 10 to 60% of itself, and typically moves a centre by 0.1 eV, or by 0.3 for an early metal's d and 0.7 for a metal's p."}, "notes": ["Our DFT code projects the states on free atoms' orbitals, made orthogonal by Löwdin's method, and our own script averages over energy, so counts and shares are approximate.", "A shell's centre is the mean energy of the middle 80% of its filled states, over all its element's atoms, and its marks are the means around their 10% and 90% points. Its count includes its share of the bonds, so a formally empty shell has one too.", "Energies are from the Fermi level, and states are counted down to −12 eV, or −17 for S 3p. A shell may have gaps between its marks, so its centre is a mean and needn't be a level. Weight in a distant band can pull a mark far out, and the centre too.", "Densities of states are of both spins, and are converged to about 5%, except beside narrow peaks and in dips. Those at the Fermi level are averaged over about 0.1 eV, so beside a steep edge they take in its tail.", "The rest of the states lies in shells that aren't named, such as most elements' outer s, or in no orbital, as between the atoms. Most metals' empty p shells aren't projected on, so their neighbours' counts and shares take in part of that weight.", "The remaining notes are on the crystal's structure and ground state.", "Without a U, r²SCAN can turn an insulating sulfide or selenide with moments into a metal, as r²SCAN did GaV₄S₈ in our tests, though most such metals had no gap in HSE06 either.", "r²SCAN can give a metal moments that are too large, or that the real one lacks, and can choose the wrong order.", "r²SCAN's large moments on Mn made several metals' volumes over 5% too large in our tests."], "structure": {"cell": {"a": 5.058, "b": 5.936, "c": 3.481}, "sites": [["Mn", "2a", 0, 0, 0], ["S", "4g", 0.223, 0.3685, 0]], "relaxed_in": "r²SCAN", "starting_structure": "a calculated one from the Materials Project"}, "values": {"filled_shells": {"Mn 3d": {"electrons_per_atom": 5.3, "centre_eV": -3.69, "lower_mark_eV": -5.3, "upper_mark_eV": -1.5}, "S 3p": {"electrons_per_atom": 4.6, "centre_eV": -3.75, "lower_mark_eV": -6.0, "upper_mark_eV": -1.2}}, "states_at_the_fermi_level_per_eV_per_atom": 0.24, "mean_states_per_eV_per_atom_in_ranges_from_the_fermi_level": {"−1.5 to 0 eV": 0.44, "−0.3 to 0 eV": 0.25, "0 to 0.3 eV": 0.32, "0 to 1.5 eV": 0.76}, "shares_at_the_fermi_level_percent": {"S 3p": 68, "Mn 3d": 26, "the rest": 7}, "states_at_the_fermi_level_per_eV_per_atom_of_its_element": {"Mn 3d": 0.19, "S 3p": 0.25}}, "ground_state": {"method": "r²SCAN", "program": "our DFT code", "energy_above_hull_meV_per_atom": 160, "magnetic_order": "ferromagnetic"}, "notes_on_the_results": {"notes": ["Within 1.5 eV of the Fermi level the density of states, per eV and atom and averaged over about 0.1 eV, is highest (1.63) at +1.15 eV. Within 1.5 eV of the Fermi level it is lowest (0.24) at −0.10 eV.", "The remaining notes are on the crystal's structure and ground state.", "The crystal lies 160 meV per atom above another structure of this formula, one built by analogy with a form of VS₂, in space group P-3m1."]}, "run_times": {"this_property": ["Our DFT code, r²SCAN single point with density of states (6 atoms, 420 k-points, 2,717-point k-mesh for the density of states, spin-polarised): 19 s on 16 vCPUs (AMD EPYC)."]}}